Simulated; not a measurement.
{"series": "XPS lines: 2 H, at the vacancy that Ga3 leaves in a stack of amorphous Al₂O₃ on amorphous InGa₃Zn₂O₈, and in stacks made from the same glass, by the channel's share of In among In and Ga", "what_changes": "the channel's share of In among In and Ga, and with it the glass's own bonds and built-in field, as it rearranged when its cations were replaced. So a change between members is partly an accident of this small cell, and needn't have the sign of the mean over a film. The atom with the hole differs too, as each member says", "about": "These values are gathered from the members' own records, and the series may have further members that aren't given here. A pair of members is compared in the methods that have both. The methods disagree on it if two put it in opposite orders, each by more than any stated margin, and it's otherwise too close to tell if one is within that margin. Signs are counted likewise. A percentage is null where the mean size is within the margin. Agreement between methods doesn't show that they're right.", "quantities": [{"quantity": "the change that the defect makes in an atom's O 1s binding energy, in eV, with the defect in charge −1", "methods_and_checks": [{"for": ["25%: a vacancy of Ga, with 2 H (built at Ga3), 2.4 Å into the amorphous InGa₃Zn₂O₈ from interface 1: O138, bonded to the added H, with bonds to one Ga, one H and one Zn", "25%: a vacancy of Ga, with 2 H (built at Ga3), 2.4 Å into the amorphous InGa₃Zn₂O₈ from interface 1: O266, bonded to the added H, with bonds to one Ga, one H and one In"], "about": "XPS binding energies by ΔSCF in VASP 6.6.1, with plane waves to 420 eV and PAW potentials, in the screened hybrid HSE06, the meta-GGA r²SCAN and the GGA PBEsol, each self-consistent. A binding energy is the total energy with one core electron taken from one atom, less the ground state's, with the atoms held. The valence electrons relax about the hole. The hole is spherical and has no spin, and the other core electrons are frozen, so there are no multiplets, spin–orbit splittings, satellites or widths. The structures were relaxed beforehand in our DFT code's HSE06. The runs have the one k-point (¼, ¼, ¼). The electron leaves the cell, and the hole's periodic images are removed by this study's own solution of Komsa and Pasquarello's model, with the layers' calculated optical permittivities. That leaves a lone hole at its nearest interface, with the thick layer on each side going on for ever, and with any layer of under 8.5 Å between them as it is. No layer has free carriers. The defect has the lowest form that a search found near its site, from starts that were built by rule or proposed by learned potentials. It's named as it was built, and its bonds show what it became. Only a few of the added and near atoms have a hole. Most near ones were picked for a bond to an added atom or for the largest change of their potential in our DFT code, so they aren't typical. Each charge has the spin that a search for lower electronic states found in our DFT code, and keeps it with the hole. Of the charges that stayed at the defect, those given are up to three that HSE06 has lowest as the Fermi level crosses the upper half of the gap of amorphous InGa₃Zn₂O₈, with the one at its top, and the neutral one of a bare O vacancy. None under −4 was tried, and those over +4 only for some impurities and added protons. The defect's own images are removed by that model too, with static permittivities, and its cell is lined up with the clean stack at the far atoms. Each binding energy is calculated as a difference from the same line in a gas, and put on an absolute scale by the measured O 1s at 539.9 eV in H₂O (as given in Huang, J. Chem. Theory Comput., 20, 7990, 2024). A shift uses no measured value. The valence edge of amorphous InGa₃Zn₂O₈ is its bulk's, at the layer's middle in the clean stack, in each functional's own bands, and a crystal's includes spin–orbit coupling. Its distance from this cell's last filled level is our DFT code's, with r²SCAN's for PBEsol. A measurement from the Fermi level is higher by that level's height over the edge. Against measurements, this study's HSE06 values (r²SCAN's at metals) were off on average by 0.32 eV (28.4%) in 55 shifts of atoms at interfaces or defects (with the right sign in 50 of the 51 of 0.3 eV or more), 0.33 eV (12.1%) in 16 shifts between layers (with the right sign in 16 of the 16 of 0.3 eV or more) and 0.42 eV (42% of a typical shift of 1 eV) in 38 lines counted from another element's or from a metal's Fermi level. Our marks are 25% with nine right signs in ten for each of the first two groups, and 0.5 eV for the third. By those, the first misses. Without GeO₂'s values, whose miss led us to change Ge's PAW file, the first group was 0.29 eV (26.6%) off, and the first misses. 49 more measured values have no calculated one. A measured peak's assignment to a bonding is itself often inferred, and some were measured on another shell, as Ga's and Ge's 3d. Of the shifts in the first two groups, O's 12 were 0.50 eV (32.1%) off. As a test of the frozen core, HSE06's shifts between gas molecules were set against all-electron ΔSCF in PySCF: O 1s was, on average over 15 shifts, 0.02 eV (1%) off. Each value is one atom's, in one small model, and atoms of one bonding differ by a few tenths of an eV in a glass. The core is frozen but for the hole."}, {"for": ["50%: a vacancy of Ga, with 2 H (built at Ga3), 2.3 Å into the amorphous InGaZnO₄ from interface 1: O224, bonded to the added H, with bonds to one H, one In and one Zn", "50%: a vacancy of Ga, with 2 H (built at Ga3), 2.3 Å into the amorphous InGaZnO₄ from interface 1: O268, 3.0 Å from the defect's centre, with bonds to one Al, one Ga and one Zn"], "about": "XPS binding energies by ΔSCF in VASP 6.6.1, with plane waves to 420 eV and PAW potentials, in the screened hybrid HSE06, the meta-GGA r²SCAN and the GGA PBEsol, each self-consistent. A binding energy is the total energy with one core electron taken from one atom, less the ground state's, with the atoms held. The valence electrons relax about the hole. The hole is spherical and has no spin, and the other core electrons are frozen, so there are no multiplets, spin–orbit splittings, satellites or widths. The structures were relaxed beforehand in our DFT code's HSE06. The runs have the one k-point (¼, ¼, ¼). The electron leaves the cell, and the hole's periodic images are removed by this study's own solution of Komsa and Pasquarello's model, with the layers' calculated optical permittivities. That leaves a lone hole at its nearest interface, with the thick layer on each side going on for ever, and with any layer of under 8.5 Å between them as it is. No layer has free carriers. The defect has the lowest form that a search found near its site, from starts that were built by rule or proposed by learned potentials. It's named as it was built, and its bonds show what it became. Only a few of the added and near atoms have a hole. Most near ones were picked for a bond to an added atom or for the largest change of their potential in our DFT code, so they aren't typical. Each charge has the spin that a search for lower electronic states found in our DFT code, and keeps it with the hole. Of the charges that stayed at the defect, those given are up to three that HSE06 has lowest as the Fermi level crosses the upper half of the gap of amorphous InGaZnO₄, with the one at its top, and the neutral one of a bare O vacancy. None under −4 was tried, and those over +4 only for some impurities and added protons. The defect's own images are removed by that model too, with static permittivities, and its cell is lined up with the clean stack at the far atoms. Each binding energy is calculated as a difference from the same line in a gas, and put on an absolute scale by the measured O 1s at 539.9 eV in H₂O (as given in Huang, J. Chem. Theory Comput., 20, 7990, 2024). A shift uses no measured value. The valence edge of amorphous InGaZnO₄ is its bulk's, at the layer's middle in the clean stack, in each functional's own bands, and a crystal's includes spin–orbit coupling. Its distance from this cell's last filled level is our DFT code's, with r²SCAN's for PBEsol. A measurement from the Fermi level is higher by that level's height over the edge. Against measurements, this study's HSE06 values (r²SCAN's at metals) were off on average by 0.32 eV (28.4%) in 55 shifts of atoms at interfaces or defects (with the right sign in 50 of the 51 of 0.3 eV or more), 0.33 eV (12.1%) in 16 shifts between layers (with the right sign in 16 of the 16 of 0.3 eV or more) and 0.42 eV (42% of a typical shift of 1 eV) in 38 lines counted from another element's or from a metal's Fermi level. Our marks are 25% with nine right signs in ten for each of the first two groups, and 0.5 eV for the third. By those, the first misses. Without GeO₂'s values, whose miss led us to change Ge's PAW file, the first group was 0.29 eV (26.6%) off, and the first misses. 49 more measured values have no calculated one. A measured peak's assignment to a bonding is itself often inferred, and some were measured on another shell, as Ga's and Ge's 3d. Of the shifts in the first two groups, O's 12 were 0.50 eV (32.1%) off. As a test of the frozen core, HSE06's shifts between gas molecules were set against all-electron ΔSCF in PySCF: O 1s was, on average over 15 shifts, 0.02 eV (1%) off. Each value is one atom's, in one small model, and atoms of one bonding differ by a few tenths of an eV in a glass. The core is frozen but for the hole."}], "members": [{"member": "25%: a vacancy of Ga, with 2 H (built at Ga3), 2.4 Å into the amorphous InGa₃Zn₂O₈ from interface 1: O138, bonded to the added H, with bonds to one Ga, one H and one Zn", "note": "With the defect in charge −1, 4 bonds beyond the defect's own atoms have formed or broken, so the changes include a rearrangement of the stack.", "HSE06": 0.72, "r²SCAN": 0.71, "PBEsol": 0.6}, {"member": "25%: a vacancy of Ga, with 2 H (built at Ga3), 2.4 Å into the amorphous InGa₃Zn₂O₈ from interface 1: O266, bonded to the added H, with bonds to one Ga, one H and one In", "note": "With the defect in charge −1, 4 bonds beyond the defect's own atoms have formed or broken, so the changes include a rearrangement of the stack.", "HSE06": 0.96, "r²SCAN": 0.95, "PBEsol": 0.8}, {"member": "50%: a vacancy of Ga, with 2 H (built at Ga3), 2.3 Å into the amorphous InGaZnO₄ from interface 1: O224, bonded to the added H, with bonds to one H, one In and one Zn", "note": "With the defect in charge −1, the passivant has left the defect's own atoms, and bonds to O224 and O246; 20 bonds beyond the defect's own atoms have formed or broken, so the changes include a rearrangement of the stack.", "HSE06": 1.58, "r²SCAN": 1.54, "PBEsol": 1.35}, {"member": "50%: a vacancy of Ga, with 2 H (built at Ga3), 2.3 Å into the amorphous InGaZnO₄ from interface 1: O268, 3.0 Å from the defect's centre, with bonds to one Al, one Ga and one Zn", "note": "With the defect in charge −1, the passivant has left the defect's own atoms, and bonds to O224 and O246; 20 bonds beyond the defect's own atoms have formed or broken, so the changes include a rearrangement of the stack.", "HSE06": -0.14, "r²SCAN": -0.14, "PBEsol": -0.11}], "agreement": {"margin": 0.1, "all methods": {"on_each_member's_sign": {"agree": 4, "disagree": 0}, "on_each_pair's_order": {"agree": 6, "disagree": 0}}, "r²SCAN against HSE06": {"on_each_member's_sign": {"agree": 4, "disagree": 0}, "on_each_pair's_order": {"agree": 6, "disagree": 0}, "mean_difference": -0.015, "mean_absolute_difference_as_percent_of_the_mean_size": 1.8, "mean_absolute_difference_in_changes_between_members_as_percent_of_their_mean_size": 2.2}, "PBEsol against HSE06": {"on_each_member's_sign": {"agree": 4, "disagree": 0}, "on_each_pair's_order": {"agree": 6, "disagree": 0}, "mean_difference": -0.12, "mean_absolute_difference_as_percent_of_the_mean_size": 15.9, "mean_absolute_difference_in_changes_between_members_as_percent_of_their_mean_size": 15.2}}}]}